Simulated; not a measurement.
{"formula": "CaAgSeBr", "space_group": "R-3m", "property": "electric field gradients and quadrupole couplings", "method": {"name": "r²SCAN+rVV10", "program": "dft", "known_error": "In our tests on 74 crystals, 83 quadrupole couplings of various elements lay typically 10% from the measured ones, and within 25% four times in five, though small ones can be far off."}, "notes": ["The gradients are for atoms at rest. Vzz is the tensor's principal value of largest size. A coupling is the size of eQVzz/h, for the isotope's tabulated quadrupole moment Q (Stone, IAEA, INDC(NDS)-0833, 2021).", "The remaining notes are on the crystal's structure and ground state.", "r²SCAN+rVV10 puts Cu's and Ag's filled d levels too high, so such a compound's gap is typically 0.6 to 1.1 eV too narrow, and can close."], "values": {"sites": {"Ag": {"Vzz_1e21_V_per_m2": -0.63, "asymmetry": 0.0}, "Ca": {"Vzz_1e21_V_per_m2": 0.73, "asymmetry": 0.0, "isotope": "43Ca", "quadrupole_coupling_size_MHz": 0.719, "highest_NQR_line_MHz": 0.154}, "Se": {"Vzz_1e21_V_per_m2": 5.41, "asymmetry": 0.0}, "Br": {"Vzz_1e21_V_per_m2": -3.06, "asymmetry": 0.0, "Vzz_axis": "along c", "isotope": "79Br", "quadrupole_coupling_size_MHz": 22.9, "highest_NQR_line_MHz": 11.4}}}, "structure": {"cell": {"a": 4.285, "c": 39.713}, "sites": [["Ag", "6c", 0, 0, 0.1865], ["Ca", "6c", 0, 0, 0.4102], ["Se", "6c", 0, 0, 0.1174], ["Br", "6c", 0, 0, 0.2947]], "relaxed_in": "r²SCAN+rVV10", "starting_structure": "a calculated one from the Alexandria database"}, "ground_state": {"method": "r²SCAN+rVV10", "program": "dft", "energy_above_hull_meV_per_atom": 20, "magnetic_order": "none"}, "notes_on_the_results": {"notes": ["By Löwdin's projections, Br's p orbital along the axis of Vzz holds 1.84 electrons, and the two across it 1.82 each on average. These counts move charge from anions to cations, so they compare only between sites with like neighbours, and to about 0.03 electron. In our tests an imbalance of under 0.2 electron followed the gradient poorly."]}, "run_times": {"this_property": ["r²SCAN+rVV10 single point with electric field gradients (8 atoms, 196 k-points): 19 s on 4 vCPUs (Intel Xeon).", "r²SCAN+rVV10 single point (8 atoms, 196 k-points): 26 s on 4 vCPUs (Intel Xeon).", "Together these used 3.0 vCPU-minutes."]}}